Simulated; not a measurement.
{"formula": "Ba2MgBiSb", "space_group": "Cmc2_1", "property": "point defect", "of": {"defect": "Li on Mg's site"}, "method": {"name": "r²SCAN+rVV10 supercell at one k-point, searched from several starting structures in PBEsol, corrected for its size, and set against HSE06's band edges", "program": "VASP 6.6.1, with our DFT code for the band edges and the permittivity, and pydefect 0.10.1 for the correction", "known_error": "Twenty-four acceptors' levels were 0.26 eV from measured ones on average, and mostly too deep; formation energies were 0.5 eV off for Schottky and Frenkel pairs, nearly all in halides, and a like calculation of neutral oxygen vacancies was 0.8 eV off."}, "notes": ["Charges from +1 to −1 were calculated, in a supercell of 50 atoms whose images lie 12.8 Å apart. There, at one mean-value k-point, away from Γ, VASP relaxed eight defect structures with PBEsol, and then, with r²SCAN+rVV10, the best at each charge that the defect held. A relaxation stops, often at its first step in the second functional, once it is predicted to gain under 4 meV more in the first or 8 meV in the second, and that gain is counted. One that runs out of steps may have up to 50 meV left. The size correction (after Kumagai and Oba) uses a static permittivity of 15.3 to 15.9 by axis.", "Only the nearest neighbours are listed, so longer bonds may be left out.", "The remaining notes are on the crystal's structure and ground state.", "The ground state's two gaps alone don't show whether spin–orbit coupling has inverted the bands.", "Without spin–orbit coupling, the gap in r²SCAN+rVV10 of a compound of Pb, Bi or Po can be far wider than the real one, as it is in PbTe and Bi₂Te₃.", "With spin–orbit coupling a gap in r²SCAN+rVV10 is usually too narrow, unless the bands are inverted, so it needn't be nearer the real one than the gap without."], "caution": "Some of these results are doubtful; see the notes after them.", "structure": {"cell": {"a": 4.957, "b": 18.597, "c": 8.423}, "sites": [["Ba", "4a", 0, 0.033, 0], ["Ba", "4a", 0, 0.2022, 0.3171], ["Mg", "4a", 0, 0.4085, 0.145], ["Bi", "4a", 0, 0.1693, 0.7258], ["Sb", "4a", 0, 0.44, 0.7946]], "relaxed_in": "r²SCAN+rVV10", "starting_structure": "a calculated one from the Open Quantum Materials Database"}, "values": {"host_band_gap_eV": 1.19, "stable_charges": [0, -1], "transition_levels": [{"charges": "0/-1", "above_valence_band_eV": 0.02, "below_conduction_band_eV": 1.17, "kind": "shallow acceptor"}], "formation_energy_with_fermi_level_at_valence_band_top_eV": {"0": 0.88, "-1": 0.91}, "formation_energy_with_fermi_level_in_mid_gap_eV": 0.31, "growth_for_these_energies": {"favours_the_defect": "most", "chemical_potentials_from_elements_at_0_K_eV": {"Li": -0.84, "Mg": -0.6}, "in_equilibrium_with": ["the phases into which the crystal would decompose, in its place", "solid Ba₂MgBi₂ (structure by analogy)", "solid Ba₂MgSb₂ (structure by analogy)", "solid Ba₅Bi₄ (structure by analogy)", "solid LiBaBi (structure by analogy)", "solid BaMg₂Sb₂ from the Materials Project"]}}, "ground_state": {"method": "r²SCAN+rVV10", "program": "our DFT code", "energy_above_hull_meV_per_atom": 5, "magnetic_order": "none"}, "notes_on_the_results": {"notes": ["Aligned by the mean electrostatic potential, HSE06's valence-band top lies 0.17 eV below r²SCAN+rVV10's, and its conduction-band bottom 0.10 eV above r²SCAN+rVV10's, whose gap is 0.92 eV with the supercell's settings. These values leave out spin–orbit coupling, which narrows the ground state's gap by 0.30 eV. Unless it is said below, a deep level stays put while those edges move, so its depth changes by that edge's shift.", "The level (0/−1) is shallow: no deeper state of its hole was found by a search that began in PBEsol, and a hydrogen-like model with a calculated band mass of 0.39 free-electron masses binds it by roughly 0.022 eV.", "At a charge of −1, it has 2 Bi at 2.94 to 2.97 Å, 2 Sb at 3.06 to 3.18 Å and 2 Ba at 3.53 Å, where Mg had 2 Bi at 2.95 Å, 2 Sb at 3.01 to 3.09 Å and 2 Ba at 3.60 Å.", "These energies put the crystal 5 meV per atom above its competing phases of other formulas, which is within the functional's error, so it is taken as level with them, which narrows the chemical potentials' range or fixes them.", "With the Fermi level less than 0.29 eV below the conduction-band bottom its energy is below zero, so it would form until it had pushed the Fermi level back.", "Another form of this crystal is 1 meV per atom lower, so this one may be unstable to a distortion that this supercell can't hold."]}, "run_times": {"this_property": ["Our DFT code, r²SCAN single point, 2 runs (10 atoms): 15 s (24 k-points) and 37 s (144 k-points) on 4 vCPUs (AMD EPYC).", "Our DFT code, r²SCAN single point with band energies, 2 runs (10 atoms, 24 k-points): 18 s (bands at 9 k-points) and 37 s (bands at 47 k-points) on 4 vCPUs (AMD EPYC).", "Our DFT code, HSE06 single point with band energies (10 atoms, 48 k-points, bands at 2 k-points): 1.8 min on 32 vCPUs (AMD EPYC).", "Our DFT code, r²SCAN single point with band energies (10 atoms, 48 k-points, bands at 4 k-points): 18 s on 4 vCPUs (AMD EPYC).", "Our DFT code, r²SCAN DFPT Γ-point phonons, permittivity and Born charges with their ground state (10 atoms, 60 k-points, 225-point k-mesh for the density and further k-points of its own for the field's response): 2.5 min on 16 vCPUs (AMD EPYC).", "pydefect, finite-size charge corrections, 8 runs: 1 to 2 s each on 4 vCPUs (AMD EPYC), summing to 12 s.", "Its runs, timed or not, include those on the perfect crystal, and any on an element, but not those behind its hull of competing phases."]}}